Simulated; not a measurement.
{"material": "Au(111) on TaSi₂(11−21) (C40 structure)", "family": "metal films on silicides and a germanide", "design": {"metal": "Au(111)", "substrate": "TaSi2(11-21)"}, "interface": "Au(111) on TaSi₂(11−21) (C40 structure)", "metal_structure": "fcc", "model": "A clean film on a clean face, at 0 K. It is strained to a common cell with at least six of its atoms to a layer, and never to a smaller one or a multiple of that, even where the two lattices match, so it usually meets the face at many different sites. The work of adhesion is the work to part them, or twice the metal's surface energy if that is less. The contact angle follows from it by the Young–Dupré equation.", "method": "r²SCAN+rVV10 with PAW at 450 eV, in the DFT code. The learned potential PET-MAD searched for the face's reconstruction and the film's placing, and DFT relaxed the lowest that it found, with the ceramic's lower half held and the film's outer layers rigid. There is no dipole correction. Each material's crystal and surface energy, and an insulator's band edges, were calculated once beforehand, and aren't among this design's timed runs.", "check_against_measurements": {"summary": "No measurement of wetting was found for these crystals, so the values are unchecked. On insulating oxides and halides, the same method's changes were 0.73 J/m² off, against 0.84 for predicting none.", "properties": {}}, "warnings": ["To fit the cell, the film is strained by over 7% in one direction, far more than a thick film would hold. The work to part is that strained film's, while the metal's surface energy, which sets the contact angle and caps the work of adhesion, is the unstrained one."], "work_of_adhesion_J_per_m2": 2.45, "work_to_part_J_per_m2": 2.59, "work_to_part_before_sides_relax_J_per_m2": 2.9, "work_to_part_by_PET_MAD_J_per_m2": 2.06, "given_back_as_sides_relax_J_per_m2": {"film": 0.22, "ceramic": 0.09}, "contact_angle_degrees": 0, "metal_surface_energy_J_per_m2": 1.22, "ceramic_surface_energy_mean_of_both_faces_J_per_m2": 2.35, "first_layer_above_highest_ceramic_atom_angstrom": 2.0, "first_layer_to_nearest_ceramic_atom": {"Au–Si": {"least_angstrom": 2.47, "mean_angstrom": 2.69, "film_atoms": 16, "film_atoms_near_the_least": 13, "near_means_within_angstrom": 0.35}, "Au–Ta": {"least_angstrom": 2.69, "mean_angstrom": 3.08, "film_atoms": 16, "film_atoms_near_the_least": 10, "near_means_within_angstrom": 0.35}}, "in_the_top_angstrom_of_a_cell_of_the_bare_face": "6 Si and 3 Ta", "area_angstrom2": 115.2, "film_principal_strains": [0.0881, -0.0912], "angle_as_laid_between_film_shortest_in_plane_bond_and_face_shortest_repeat_degrees": 9.0, "k_mesh": [3, 2, 1], "crystals": ["TaSi₂ is indexed in P6422, with a = 4.767 Å, c = 6.556 Å, as DFT relaxed it. It started from the Crystallography Open Database's entry 1532207, which PET-MAD relaxed first."], "structure_relaxed_by_PET_MAD": {"cell_angstrom": [[8.105, 0.0, 0.0], [-0.304, 14.21, 0.0], [0.0, 0.0, 27.844]], "elements": ["Si", "Si", "Ta", "Ta", "Si", "Si", "Ta", "Ta", "Si", "Si", "Si", "Si", "Si", "Si", "Ta", "Ta", "Si", "Si", "Si", "Si", "Ta", "Ta", "Si", "Si", "Ta", "Ta", "Si", "Si", "Si", "Si", "Si", "Si", "Ta", "Ta", "Si", "Si", "Si", "Si", "Ta", "Ta", "Si", "Si", "Ta", "Ta", "Si", "Si", "Si", "Si", "Si", "Si", "Ta", "Ta", "Si", "Si", "Si", "Si", "Ta", "Ta", "Si", "Si", "Ta", "Ta", "Si", "Si", "Si", "Si", "Si", "Si", "Ta", "Ta", "Si", "Si", "Au", "Au", "Au", "Au", "Au", "Au", "Au", "Au", "Au", "Au", "Au", "Au", "Au", "Au", "Au", "Au", "Au", "Au", "Au", "Au", "Au", "Au", "Au", "Au", "Au", "Au", "Au", "Au", "Au", "Au", "Au", "Au", "Au", "Au", "Au", "Au", "Au", "Au", "Au", "Au", "Au", "Au", "Au", "Au", "Au", "Au", "Au", "Au", "Au", "Au", "Au", "Au", "Au", "Au", "Au", "Au", "Au", "Au", "Au", "Au", "Au", "Au", "Au", "Au"], "positions_angstrom": [[6.675, 4.74, 5.5], [2.47, 11.846, 5.5], [0.03, 2.428, 5.718], [3.931, 9.533, 5.718], [1.453, 0.162, 5.658], [5.353, 7.267, 5.658], [1.06, 5.326, 5.982], [4.961, 12.43, 5.982], [3.996, 0.518, 5.812], [7.897, 7.623, 5.812], [2.499, 3.129, 5.872], [6.399, 10.234, 5.872], [5.675, 2.537, 6.167], [1.47, 9.642, 6.167], [4.274, 4.926, 6.389], [0.069, 12.031, 6.389], [7.098, 0.098, 6.205], [2.894, 7.203, 6.205], [1.434, 1.582, 7.733], [5.334, 8.687, 7.733], [6.715, 6.362, 7.795], [2.51, 13.466, 7.795], [-0.016, 4.035, 7.862], [3.884, 11.14, 7.862], [3.928, 2.273, 8.046], [7.829, 9.378, 8.046], [1.133, 6.946, 8.087], [5.033, 14.051, 8.087], [2.431, 4.708, 8.165], [6.332, 11.813, 8.165], [4.202, 6.522, 8.469], [-0.003, 13.627, 8.469], [7.039, 1.767, 8.523], [2.834, 8.872, 8.523], [5.671, 4.117, 8.577], [1.466, 11.222, 8.577], [0.016, 5.566, 9.964], [3.898, 12.685, 9.945], [1.408, 3.228, 10.048], [5.292, 10.311, 10.032], [2.807, 0.932, 10.053], [6.725, 7.997, 10.017], [2.48, 6.222, 10.448], [6.361, 13.339, 10.408], [3.925, 3.798, 10.386], [7.818, 10.904, 10.379], [5.224, 1.562, 10.355], [1.039, 8.668, 10.341], [6.995, 3.386, 10.687], [2.777, 10.485, 10.674], [5.651, 5.731, 10.766], [1.436, 12.847, 10.75], [0.36, 0.968, 10.778], [4.286, 8.044, 10.812], [2.828, 2.41, 12.237], [6.719, 9.415, 12.125], [4.168, 0.102, 12.222], [0.013, 7.216, 12.21], [1.39, 4.862, 12.343], [5.184, 11.976, 12.214], [5.284, 3.054, 12.598], [1.078, 10.156, 12.613], [3.899, 5.304, 12.634], [-0.364, 12.482, 12.546], [6.644, 0.753, 12.52], [2.473, 7.896, 12.527], [1.652, 0.329, 12.846], [5.545, 7.366, 12.991], [0.305, 2.594, 12.922], [4.226, 9.714, 12.882], [7.107, 4.922, 12.912], [2.797, 12.001, 12.936], [7.32, 6.516, 14.924], [12.519, 5.637, 15.018], [9.519, 4.751, 14.908], [8.357, 9.107, 15.14], [5.382, 8.482, 15.247], [10.4, 7.36, 14.934], [6.585, 10.981, 14.176], [11.264, 10.016, 15.382], [7.625, 13.966, 14.519], [12.438, 12.541, 14.817], [9.264, 11.801, 15.116], [8.519, 16.343, 15.552], [5.167, 15.256, 14.829], [10.508, 14.43, 15.132], [6.248, 17.929, 15.074], [11.322, 17.173, 14.976], [9.217, 6.311, 17.378], [6.184, 5.416, 17.443], [11.308, 4.564, 17.486], [10.124, 8.929, 17.652], [7.13, 8.067, 17.534], [12.25, 7.233, 17.536], [8.098, 10.764, 17.572], [5.201, 10.034, 17.566], [9.078, 13.44, 17.5], [6.292, 12.574, 16.735], [11.15, 11.684, 17.621], [10.217, 16.047, 17.671], [6.974, 15.158, 17.577], [12.286, 14.22, 17.459], [8.001, 17.913, 17.681], [4.952, 16.964, 17.462], [10.969, 6.138, 19.977], [7.949, 5.25, 19.977], [4.928, 4.362, 19.977], [11.926, 8.802, 19.977], [8.905, 7.914, 19.977], [5.885, 7.026, 19.977], [9.861, 10.578, 19.977], [6.841, 9.69, 19.977], [10.817, 13.243, 19.977], [7.797, 12.355, 19.977], [4.776, 11.467, 19.977], [11.774, 15.907, 19.977], [8.753, 15.019, 19.977], [5.732, 14.131, 19.977], [9.709, 17.684, 19.977], [6.689, 16.795, 19.977], [7.58, 6.73, 22.344], [12.664, 5.842, 22.344], [9.644, 4.954, 22.344], [8.536, 9.394, 22.344], [5.515, 8.506, 22.344], [10.6, 7.618, 22.344], [6.471, 11.171, 22.344], [11.556, 10.282, 22.344], [7.428, 13.835, 22.344], [12.512, 12.947, 22.344], [9.492, 12.059, 22.344], [8.384, 16.499, 22.344], [5.363, 15.611, 22.344], [10.448, 14.723, 22.344], [6.319, 18.276, 22.344], [11.404, 17.388, 22.344]]}, "structure_relaxed_by_DFT": {"cell_angstrom": [[8.105, 0.0, 0.0], [-0.304, 14.21, 0.0], [0.0, 0.0, 27.844]], "elements": ["Si", "Si", "Ta", "Ta", "Si", "Si", "Ta", "Ta", "Si", "Si", "Si", "Si", "Si", "Si", "Ta", "Ta", "Si", "Si", "Si", "Si", "Ta", "Ta", "Si", "Si", "Ta", "Ta", "Si", "Si", "Si", "Si", "Si", "Si", "Ta", "Ta", "Si", "Si", "Si", "Si", "Ta", "Ta", "Si", "Si", "Ta", "Ta", "Si", "Si", "Si", "Si", "Si", "Si", "Ta", "Ta", "Si", "Si", "Si", "Si", "Ta", "Ta", "Si", "Si", "Ta", "Ta", "Si", "Si", "Si", "Si", "Si", "Si", "Ta", "Ta", "Si", "Si", "Au", "Au", "Au", "Au", "Au", "Au", "Au", "Au", "Au", "Au", "Au", "Au", "Au", "Au", "Au", "Au", "Au", "Au", "Au", "Au", "Au", "Au", "Au", "Au", "Au", "Au", "Au", "Au", "Au", "Au", "Au", "Au", "Au", "Au", "Au", "Au", "Au", "Au", "Au", "Au", "Au", "Au", "Au", "Au", "Au", "Au", "Au", "Au", "Au", "Au", "Au", "Au", "Au", "Au", "Au", "Au", "Au", "Au", "Au", "Au", "Au", "Au", "Au", "Au"], "positions_angstrom": [[6.675, 4.74, 5.5], [2.47, 11.846, 5.5], [0.03, 2.428, 5.718], [3.931, 9.533, 5.718], [1.453, 0.162, 5.658], [5.353, 7.267, 5.658], [1.06, 5.326, 5.982], [4.961, 12.43, 5.982], [3.996, 0.518, 5.812], [7.897, 7.623, 5.812], [2.499, 3.129, 5.872], [6.399, 10.234, 5.872], [5.675, 2.537, 6.167], [1.47, 9.642, 6.167], [4.274, 4.926, 6.389], [0.069, 12.031, 6.389], [7.098, 0.098, 6.205], [2.894, 7.203, 6.205], [1.434, 1.582, 7.733], [5.334, 8.687, 7.733], [6.715, 6.362, 7.795], [2.51, 13.466, 7.795], [-0.016, 4.035, 7.862], [3.884, 11.14, 7.862], [3.928, 2.273, 8.046], [7.829, 9.378, 8.046], [1.133, 6.946, 8.087], [5.033, 14.051, 8.087], [2.431, 4.708, 8.165], [6.332, 11.813, 8.165], [4.202, 6.522, 8.469], [-0.003, 13.627, 8.469], [7.039, 1.767, 8.523], [2.834, 8.872, 8.523], [5.671, 4.117, 8.577], [1.466, 11.222, 8.577], [0.015, 5.566, 9.971], [3.897, 12.67, 9.967], [1.413, 3.228, 10.049], [5.314, 10.318, 10.037], [2.827, 0.909, 10.06], [6.742, 7.984, 10.025], [2.473, 6.205, 10.489], [6.353, 13.322, 10.47], [3.924, 3.799, 10.43], [7.827, 10.9, 10.42], [5.236, 1.573, 10.383], [1.05, 8.686, 10.368], [7.012, 3.385, 10.684], [2.802, 10.482, 10.692], [5.655, 5.731, 10.788], [1.443, 12.841, 10.796], [0.363, 0.965, 10.805], [4.281, 8.053, 10.815], [2.835, 2.402, 12.291], [6.741, 9.418, 12.163], [4.181, 0.076, 12.177], [0.011, 7.188, 12.16], [1.394, 4.828, 12.389], [5.22, 11.928, 12.279], [5.328, 3.073, 12.608], [1.137, 10.157, 12.645], [3.917, 5.336, 12.69], [-0.331, 12.53, 12.618], [6.662, 0.737, 12.593], [2.468, 7.867, 12.572], [1.679, 0.33, 12.893], [5.581, 7.39, 12.951], [0.298, 2.609, 12.932], [4.227, 9.693, 12.906], [7.125, 4.945, 12.937], [2.829, 12.029, 13.006], [7.369, 6.478, 14.961], [12.545, 5.56, 15.088], [9.6, 4.798, 14.946], [8.379, 9.055, 15.133], [5.409, 8.429, 15.22], [10.514, 7.403, 14.994], [6.628, 10.953, 14.2], [11.356, 10.057, 15.412], [7.621, 13.966, 14.625], [12.533, 12.557, 14.833], [9.262, 11.742, 15.154], [8.62, 16.35, 15.524], [5.164, 15.252, 14.825], [10.507, 14.346, 15.181], [6.31, 17.874, 15.085], [11.304, 17.111, 14.903], [9.232, 6.308, 17.38], [6.201, 5.404, 17.436], [11.31, 4.551, 17.479], [10.162, 8.926, 17.605], [7.139, 8.053, 17.505], [12.278, 7.234, 17.513], [8.134, 10.728, 17.553], [5.232, 10.042, 17.514], [9.065, 13.431, 17.496], [6.32, 12.548, 16.79], [11.175, 11.715, 17.596], [10.247, 16.026, 17.639], [6.986, 15.186, 17.491], [12.335, 14.222, 17.444], [8.013, 17.904, 17.629], [4.943, 16.963, 17.383], [10.965, 6.182, 19.882], [7.945, 5.294, 19.882], [4.924, 4.406, 19.882], [11.921, 8.847, 19.882], [8.901, 7.959, 19.882], [5.88, 7.07, 19.882], [9.857, 10.623, 19.882], [6.836, 9.735, 19.882], [10.813, 13.287, 19.882], [7.793, 12.399, 19.882], [4.772, 11.511, 19.882], [11.769, 15.952, 19.882], [8.749, 15.064, 19.882], [5.728, 14.176, 19.882], [9.705, 17.728, 19.882], [6.684, 16.84, 19.882], [7.575, 6.774, 22.249], [12.66, 5.886, 22.249], [9.64, 4.998, 22.249], [8.531, 9.439, 22.249], [5.511, 8.551, 22.249], [10.596, 7.663, 22.249], [6.467, 11.215, 22.249], [11.552, 10.327, 22.249], [7.423, 13.88, 22.249], [12.508, 12.991, 22.249], [9.488, 12.103, 22.249], [8.379, 16.544, 22.249], [5.359, 15.656, 22.249], [10.444, 14.768, 22.249], [6.315, 18.32, 22.249], [11.4, 17.432, 22.249]]}, "work_of_adhesion_is_capped": "The calculated work to part is larger than the metal's own work of cohesion, so the work of adhesion is the latter. The work to part is the interface's, and a margin of under about 0.1 J/m² doesn't settle which would break first.", "run_times": ["search of a film's placings with PET-MAD (136 atoms): 114 s on 16 vCPUs (AMD EPYC).", "r²SCAN+rVV10 relaxation of a slab, 5 runs (64 to 136 atoms): 68 to 591 s each on 16 vCPUs (AMD EPYC)."]}